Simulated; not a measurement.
{"property": "binding of a point defect to a dislocation", "host": "GaAs", "host_structure": "zinc-blende", "dislocation": "30° Shockley partial", "burgers_vector": "1/6⟨112⟩, 2.31 Å long", "line": "⟨110⟩", "glide_plane": "{111}", "core": "As core", "form": "glide set, with its core atoms paired along the line", "defect": "Si in place of Ga", "series": ["Substitutes for Ga, and its vacancy, at the 30° Shockley partial (As core) in GaAs, by defect", "Si in place of Ga at the dislocations of GaAs, by dislocation"], "definition": "The defect's energy in the perfect crystal less that at its best place found at the core, each over the same cell without it, so that a positive value means attraction. The defect is defined by the atoms added and removed, and may take any shape. The main value has the Fermi level at the middle of each method's own gap, and on each side the charge that HSE06 makes stable there, among those found. The cores' own bands keep their filling.", "cell": "A periodic cell of 576 atoms, 16.0 Å long along the line, has two straight dislocations of opposite sign, joined by a ribbon of intrinsic stacking fault. Each lies 19 Å from the nearest other, and the cell was strained to cancel its mean stress, except along the line. The two cores are chemically unlike, and can carry opposite charges, which shifts each one's electrostatic potential. One dislocation takes the defect.", "method": "Plane-wave PAW DFT in our DFT code, at 0 K, with no vibrations or spin–orbit coupling. Every run has a cutoff of 330 eV (the middle of its fade, and below the program's default for many elements), with our DFT code's larger frozen core for As, and Gaussian smearing of 0.01 eV. r²SCAN relaxed the structures, at its own lattice. The values in HSE06 and a dielectric-dependent r²SCAN hybrid (8.6% exact exchange, which is 1/ε∞ in r²SCAN) are single points on those. Each supercell's energy follows our DFT code's search for lower electronic states, magnetic ones included. The reference is a perfect supercell of 576 atoms with the same length along the line. Forces are under 0.02 eV/Å, at the k-point (¼, ¼, ¼). Charged cells have Kumagai and Oba's correction, with r²SCAN's static permittivity (a mean of 13.7), and the two cells are aligned by the potential at the atoms farthest from the cores. A charge counts only where our own test finds its carriers bound to the defect, and not spread through the cell or along a core. A carrier that only a hybrid's own relaxation would trap is missed.", "search": "At the core the learned potential PET-MAD made 67 relaxations, from unlike sites and from random leaps. At each charge of the main search another learned potential relaxed 47 starts. DFT relaxed 29 structures: the lowest of those and some sites picked for their strain or bonding, and at other charges its own lowest and some with a bond opened. The perfect crystal was searched likewise, with 6 in DFT.", "known_errors": "This kind of calculation missed its small check against measurements. In Si, r²SCAN binds neutral O 44% and neutral B 90% more strongly than measured, and neutral Au 53% more weakly, though measurements average over sites. A weaker check of sites, mostly against images of nitride alloys, passed with 9 of 10: in eight cases in GaN, AlN and diamond (four from one experiment) r²SCAN puts the solute on the observed side of the core, as its size alone would, and in GaN it picks the dislocation that gathers more Al, but not the one that gathers more Mg. Binding energies in other hosts, and the charge levels, are unchecked. In 15 repeats, a cell with 1.8 times the atoms changed r²SCAN's binding by 0.025 eV (3%) on average, and by up to 0.08 eV (20%) for a charged dopant in GaAs. In 5, a longer line changed it by 0.016 eV (1%) on average. In 29 random cases, two searches from different seeds, one twice as wide and neither with exchanges of atoms, gave main values within 0.05 eV in 25. For a vacancy and an interstitial in SiC they differed by 0.6 and 0.7 eV (19 and 66%). In 6 cases the energy at some charge differed by over 0.1 eV, so the other charges and the levels are less sure. On 67 bindings in 14 semiconductors, r²SCAN in VASP differed by 0.024 eV (2%) on average, and at most by 0.18 eV (43%), for Cu in InP. That leaves out five in which VASP ended in another spin state, and those in which it gave no value. In 58 tests of r²SCAN, PBEsol and RPBE on small cells, these settings gave forces within 0.5% of those at 600 eV with the default cores.", "doubts": ["A charged defect's binding here includes the electrostatic potential of a charged line, which depends on the distance to the other core, and in a real crystal on its screening."], "charge": {"at_the_core": 1, "in_the_perfect_crystal": 1}, "binding_energy_eV": {"r²SCAN": 0.07, "HSE06": 0.08, "dielectric-dependent r²SCAN hybrid": 0.07}, "agreement": "All find attraction. They span 0.01 eV, or 14% of their mean size.", "by_charge": {"+1": {"r²SCAN at the core": "4 As at 2.35–2.39 Å, 0.0 μB", "r²SCAN in the perfect crystal": "4 As at 2.40 Å, 0.0 μB", "binding_eV": {"r²SCAN": 0.07, "HSE06": 0.08}}, "0": {"r²SCAN at the core": "4 As at 2.33–2.41 Å, 1.0 μB", "r²SCAN in the perfect crystal": "leaves electrons in a band"}, "−1": {"r²SCAN at the core": "4 As at 2.31–2.42 Å, 0.0 μB", "r²SCAN in the perfect crystal": "3 As at 2.40 Å, 0.0 μB, and metastable, as freeing carriers to a band gains 1.30 eV"}, "−2": {"r²SCAN at the core": "4 As at 2.32–2.41 Å, 1.0 μB, but not stable while the clean core is neutral, so the core itself may hold these carriers", "r²SCAN in the perfect crystal": "not calculated"}, "−3": {"r²SCAN at the core": "4 As at 2.34–2.43 Å, 0.0 μB, but not stable while the clean core is neutral, so the core itself may hold these carriers", "r²SCAN in the perfect crystal": "not calculated"}}, "charge_levels": {"about": "Transitions between the charges that count, in eV above the perfect crystal's valence edge, so with no shallow, hydrogen-like ones. HSE06 has only the charges that r²SCAN makes stable in or near its gap, at the core or in the crystal. The core's are given only within the window in which the clean core stays neutral, as judged by the clean array's bands and by opening a bond to trap two carriers.", "r²SCAN": {"crystal's_gap": 0.96, "in_the_perfect_crystal": "none found", "window": [0.1, 0.65], "at_the_core": {"+1/−1": 0.42}, "binding_eV_with_the_Fermi_level_at_the_window's_ends": [0.07, 0.53]}, "HSE06": {"crystal's_gap": 1.36, "in_the_perfect_crystal": "none found", "window": [0.12, 0.93], "at_the_core": {"+1/−1": 0.69}, "binding_eV_with_the_Fermi_level_at_the_window's_ends": [0.08, 0.57]}}, "by_place": {"about": "r²SCAN's binding at each unlike place that it relaxed, with the charge +1 there and in the perfect crystal. It leaves out 1 where the defect didn't hold that charge or the other dislocation changed, which may be lower.", "columns": ["x from the core's middle (Å)", "y", "the clean site's volume (% over the crystal's)", "nearest atoms", "binding (eV)"], "rows": [[1.0, -6.7, -2.8, "4 As at 2.35–2.39 Å", 0.07], [5.4, 0.0, -1.5, "4 As at 2.35–2.41 Å", 0.01], [-8.3, -9.8, 0.0, "4 As at 2.39–2.40 Å", -0.02, "between the dislocations"], [-3.7, -3.3, -0.2, "4 As at 2.36–2.42 Å", -0.08], [-0.2, -3.4, 0.6, "4 As at 2.38–2.41 Å", -0.1], [-2.4, 0.0, 0.2, "4 As at 2.36–2.44 Å", -0.11], [2.0, 0.0, -0.6, "4 As at 2.37–2.43 Å", -0.12], [1.9, 0.0, 8.4, "4 As at 2.40–2.47 Å", -0.37]]}, "structures_in_r²SCAN": {"about": "Of the main states. Atoms are given in Å from the guest, with z along the line, and at the core y normal to {111}. The crystal's nearest neighbours are 2.45 Å apart. A Löwdin charge depends on its basis, and suits only a comparison of the two places.", "clean_core": {"period_ang": 8.02, "in_8.02_ang_of_line": {"rings_of_3_4_5_or_7_atoms": {"5": 3}, "atoms_without_their_four_usual_neighbours": {"As bonded to 1 As and 3 Ga": 2}}, "shortest_and_longest_bonds_ang": {"Ga–As": [2.4, 2.56], "As–As": [2.53, 2.53]}, "least_and_greatest_bond_angle_deg": [91, 124]}, "at_the_core": {"ang_from_the_core's_middle": 6.7, "side": "the extra half-plane's (compressed)", "clean_site's_Voronoi_volume_percent_over_the_crystal's": -2.8, "clean_site's_neighbours": {"As": 4}, "electron's_potential_energy_at_the_clean_site_over_the_far_atoms'_eV": -0.01, "nearest_atoms": "4 As at 2.35–2.39 Å", "ang_off_its_site": 0.04, "host_atoms_that_moved_over_0.3_bonds": 0, "Lowdin_charge_e": 0.38, "moment_added_to_the_cell_muB": 0.0, "charge_correction_eV": 0.06, "atoms": ["Si 0.00 0.00 0.00", "As 0.02 2.35 0.00", "As 1.11 -0.71 1.97", "As -2.27 -0.72 0.11", "As 1.11 -0.71 -2.00", "Ga 3.45 0.13 1.85", "Ga 1.14 -3.19 1.97", "Ga -2.31 -3.19 0.09", "Ga 1.14 -3.19 -2.03", "Ga -1.22 3.25 -1.89", "Ga -3.48 0.07 -1.88", "Ga -1.19 3.25 1.96", "Ga -0.08 0.15 -4.01", "Ga -0.08 0.15 4.02", "Ga 3.45 0.13 -2.13", "Ga 2.29 3.34 -0.19", "Ga -3.48 0.09 2.16"]}, "in_the_perfect_crystal": {"nearest_atoms": "4 As at 2.40 Å", "ang_off_its_site": 0.0, "host_atoms_that_moved_over_0.3_bonds": 0, "Lowdin_charge_e": 0.38, "moment_added_to_the_cell_muB": 0.0, "charge_correction_eV": 0.06, "atoms": ["Si 0.00 0.00 0.00", "As 0.00 2.40 0.00", "As -2.26 -0.80 0.00", "As 1.13 -0.80 -1.96", "As 1.13 -0.80 1.96", "Ga 3.49 0.02 -1.98", "Ga -1.17 3.26 -2.03", "Ga 3.49 0.02 1.98", "Ga -3.46 0.02 -2.03", "Ga 1.14 -3.29 -1.98", "Ga -1.17 3.26 2.03", "Ga 1.14 -3.29 1.98", "Ga 2.34 3.26 0.00", "Ga -3.46 0.02 2.03", "Ga -2.29 -3.29 0.00", "Ga -0.03 0.02 -4.01", "Ga -0.03 0.02 4.01"]}}, "run_times": ["r²SCAN relaxation of the host alone in the dipole's cell, with a search for lower electronic states, in our DFT code (576 atoms): 48 s on one H200.", "a search of a defect's sites and shapes, with the learned potential PET-MAD, 2 runs (576 atoms): 178 to 373 s each on 16 vCPUs (AMD EPYC).", "r²SCAN relaxation of the defect in the dipole's cell, with a search for lower electronic states, in our DFT code, 17 runs (576 atoms): 44 to 113 s each on one H200.", "r²SCAN relaxation of the defect in the dipole's cell, with a search for lower electronic states, in our DFT code, 12 runs (576 atoms): 46 to 128 s each on one H100.", "relaxations with a learned potential, and not DFT, 8 runs (576 atoms): 4 to 25 s each on one shared H100.", "r²SCAN relaxation of the host after the guest has left, in the dipole's cell, with a search for lower electronic states, in our DFT code, 5 runs (576 atoms): 46 to 69 s each on one H100.", "r²SCAN relaxation of the host after the guest has left, in the dipole's cell, with a search for lower electronic states, in our DFT code (576 atoms): 48 s on one H200.", "HSE06 single point of the defect in the dipole's cell, with a search for lower electronic states, in our DFT code, 3 runs (576 atoms): 93 to 98 s each on one H100.", "HSE06 single point of the host alone in the dipole's cell, with a search for lower electronic states, in our DFT code (576 atoms): 93 s on one H100.", "r²SCAN relaxation of carriers that the clean core traps, in the dipole's cell, with a search for lower electronic states, in our DFT code (576 atoms): 52 s on one H200.", "r²SCAN relaxation of carriers that the clean core traps, in the dipole's cell, with a search for lower electronic states, in our DFT code (576 atoms): 54 s on one H100.", "HSE06 single point of carriers that the clean core traps, in the dipole's cell, with a search for lower electronic states, in our DFT code (576 atoms): 89 s on one H200.", "dielectric-dependent r²SCAN hybrid single point of the defect in the dipole's cell, with a search for lower electronic states, in our DFT code (576 atoms): 129 s on one H200.", "dielectric-dependent r²SCAN hybrid single point of the host alone in the dipole's cell, with a search for lower electronic states, in our DFT code (576 atoms): 113 s on one H200.", "r²SCAN relaxation of the host alone in the perfect supercell, with a search for lower electronic states, in our DFT code (576 atoms): 41 s on one H100.", "r²SCAN relaxation of the defect in the perfect supercell, with a search for lower electronic states, in our DFT code, 6 runs (576 atoms): 44 to 122 s each on one H200.", "HSE06 single point of the defect in the perfect supercell, with a search for lower electronic states, in our DFT code (576 atoms): 89 s on one H200.", "HSE06 single point of the host alone in the perfect supercell, with a search for lower electronic states, in our DFT code (576 atoms): 87 s on one H200.", "dielectric-dependent r²SCAN hybrid single point of the defect in the perfect supercell, with a search for lower electronic states, in our DFT code (576 atoms): 124 s on one H200.", "dielectric-dependent r²SCAN hybrid single point of the host alone in the perfect supercell, with a search for lower electronic states, in our DFT code (576 atoms): 114 s on one H200."]}